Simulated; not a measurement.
{"film": "organosilicate glass (SiCOH) with CH₂ as a quarter of its bridges", "guest": "Zn", "method": "Plane-wave PAW DFT in our DFT code, at Γ, in fixed periodic cells with one added atom of the guest. Many starts were proposed by a learned potential, and r²SCAN found every structure here, with a cutoff of 330 eV, coarse grids and a held total spin. Energies are single points at those structures, with a free spin and the program's search for lower electronic states, in r²SCAN, r²SCAN+rVV10 and PBEsol at 570 eV, and in HSE06 and DD-PBE0 at 510 eV. (The cutoffs are smooth, and the program's warnings quote their upper ends, 10% higher.) Another method may prefer another site, spin or path than r²SCAN's. DD-PBE0 is PBE0 with 1/ε∞ of exact exchange, here 0.44. A full shell with a wide gap was tested for a magnetic state only in r²SCAN. There is no spin–orbit coupling, and no thermal or zero-point term. A cell's highest filled and lowest empty Kohn–Sham levels are given where they lie at the guest, shifted for its images, which can put them outside the gap.", "cells": "The film is modelled by 5 periodic cells, with no surface, which were chosen from 12 for a low energy and a wide gap. Each was built from chosen groups, with no dangling bond, by Wooten, Winer and Weaire's bond switching on our own rough springs, at a chosen 1.75 g/cm³, so its chemistry is assumed, and a deposited film has more defects. The learned potential PET-MAD-S 1.6 then relaxed each, with or without a brief anneal, and kept whichever of 50 or more local disturbances lowered it, and r²SCAN+rVV10 relaxed it to zero stress. This record uses 3 of them.", "check_against_measurements": "We found no measured energy of solution or charge level to check these against. Ten ions' bonds in silica, two silicate glasses and As₂Se₃ were a mean of 3.7% from those in X-ray absorption, and mostly too long, which missed our mark of 3%. The measured ions have compensating charges nearby, which these lack, and six are in a glass of another composition.", "known_errors": "Cells scatter by a median 0.14 eV, and in 10 trials another seed's first search moved the stablest energy by a mean of 0.15 eV (each about 6% of a typical one), and at worst by 0.65 eV. In cells four times as large, 9 energies at charge +1 moved by a mean of 0.02 eV (about 1%), 16 at +2 by 0.10 eV (2%), and 10 at higher charges by 0.25 eV (5%), and at worst by 0.53 eV. About a tenth of charged sites have a potential that is centred away from the guest, and can be further off. VASP's r²SCAN, at the same structures, differed from 21 energies of solution by a mean of 0.04 eV (1.5%). A search twice as hard found a site over 0.1 eV lower for 16 of 81 charges, and ended that much higher for 3. Real films have rarer and deeper sites, and other defects, than a few small cells do, and their density may differ.", "film_alone": {"atoms_in_a_cell": {"Si": 32, "C": 16, "O": 48, "H": 32}, "density_g_per_cm3": 1.85, "r²SCAN_permittivity_at_Γ_as_a_median_of_three_cells": {"static": 3.51, "optical": 2.25}, "gap_at_Γ_eV": {"r²SCAN": 5.6, "r²SCAN+rVV10": 5.43, "PBEsol": 5.04, "HSE06": 6.34, "DD-PBE0": 8.67}}, "definitions": "An energy of solution is that of moving one atom from its own crystal (hcp Zn, relaxed in each semilocal method on a dense mesh), or from the vacuum, to the lowest site found in a cell. Any electrons go to or from the middle of that method's gap. A real contact sets another Fermi level, and each eV higher adds the charge × 1 eV, so a negative energy needn't mean that the metal dissolves. A charge is the whole cell's, and needn't be the guest's oxidation state. Its images are corrected by Kumagai and Oba's scheme. Charges from 0 to +2 were tried. A learned potential relaxed over 100 starts in a cell, in its voids and its bonds, and at each charge r²SCAN relaxed the lowest few and some others. The guest replaces no atom, so a slow reaction with the film could end lower. A charge has values only if r²SCAN leaves no loose electron, hole or spin in the film in at least half of the cells, though the film's own bonds may take up or give a pair of electrons. A level under 0 or over the gap lies in a band. Two of the film's atoms count as bonded up to 0.33 Å over their covalent radii's sum, unless both are Si, Ge, B or P and they share two or more N, O or C neighbours. A bond is listed as broken or made only if their distance also changes by over 0.5 Å, and a metal's contacts with metals, Si or Ge aren't listed.", "stablest_charge_at_mid-gap": {"r²SCAN": "0", "r²SCAN+rVV10": "0", "PBEsol": "0", "HSE06": "0", "DD-PBE0": "0"}, "its_mean_energy_of_solution_eV": {"from_its_crystal": {"r²SCAN": 1.24, "r²SCAN+rVV10": 1.21, "PBEsol": 1.41}, "from_the_free_atom": {"r²SCAN": -0.24, "r²SCAN+rVV10": -0.48, "PBEsol": -0.17, "HSE06": 0.16, "DD-PBE0": 0.05}}, "mean_charge_levels_over_the_valence_edge_eV": {"r²SCAN": {"+2/0": 1.35}, "r²SCAN+rVV10": {"+2/0": 1.37}, "PBEsol": {"+2/0": 1.19}, "HSE06": {"+2/+1": 1.99, "+1/0": 2.01}, "DD-PBE0": {"+2/+1": 3.41, "+1/0": 3.42}}, "methods_agree_on": {"the_stablest_charge": true, "the_sign_from_its_crystal": true, "the_sign_from_the_free_atom": false}, "by_charge": {"0": {"mean_from_its_crystal_eV": {"r²SCAN": 1.24, "r²SCAN+rVV10": 1.21, "PBEsol": 1.41}, "mean_from_the_free_atom_eV": {"r²SCAN": -0.24, "r²SCAN+rVV10": -0.48, "PBEsol": -0.17, "HSE06": 0.16, "DD-PBE0": 0.05}, "r²SCAN_lowest_sites": {"cell 1": {"from_its_crystal_eV": 1.24, "film's_bonds_changed": {"broken": {"C–H": 1}}, "neighbours_Å": "H 1.52, C 1.98, O 2.24", "guest's_Bader_charge_e": 0.9, "cell's_moment_μB": 0, "highest_filled_level": {"over_the_film's_valence_edge_eV": 0.57, "share_on_the_guest": 0.13}, "atoms_within_3.6_Å_of_the_guest_xyz": "H -1.07 -1.09 0.01; C 1.40 1.07 -0.91; O -0.58 1.32 1.71; H 2.22 0.36 -1.07; O 1.07 -1.83 1.70; Si 0.62 1.27 -2.54; H 1.61 -2.28 -1.20; O 0.02 -0.16 -3.07; O -2.83 1.38 0.38; Si -2.21 1.54 1.88; Si 0.41 1.20 3.04; H -2.95 -1.35 -0.71; Si 2.17 2.54 -0.12; O 1.95 1.02 2.60; O -0.65 2.30 -2.44"}, "cell 2": {"from_its_crystal_eV": 1.22, "film's_bonds_changed": {"broken": {"C–H": 1}}, "neighbours_Å": "H 1.51, C 1.95", "guest's_Bader_charge_e": 0.85, "cell's_moment_μB": 0, "highest_filled_level": {"over_the_film's_valence_edge_eV": 0.33, "share_on_the_guest": 0.09}, "atoms_within_3.6_Å_of_the_guest_xyz": "H -1.07 0.02 1.07; C 1.31 -0.26 -1.43; H 1.53 0.74 -1.81; O 0.68 2.40 0.31; O -0.76 1.99 -1.85; H -0.55 -2.08 2.16; O -1.08 -1.00 -2.66; Si 0.52 -1.24 -2.76; Si 2.80 -1.05 -0.80; O 1.94 -1.21 2.30; Si -0.17 3.16 -0.87; O -3.16 -1.03 -0.97; O 2.35 -2.54 -0.32; O 2.43 1.35 2.12; O 3.53 -0.27 0.44; Si 2.06 2.66 1.21"}, "cell 3": {"from_its_crystal_eV": 1.25, "film's_bonds_changed": {"broken": {"C–H": 1}}, "neighbours_Å": "H 1.51, C 1.93", "guest's_Bader_charge_e": 0.84, "cell's_moment_μB": 0, "atoms_within_3.6_Å_of_the_guest_xyz": "H -1.51 0.02 -0.03; C 1.90 0.26 -0.23; H 2.39 -0.55 0.32; O 0.35 -1.87 1.86; Si 2.26 0.10 -2.00; Si 2.35 1.90 0.39; H -2.94 -1.06 0.50; O 1.32 2.48 1.52; O 1.65 -1.30 -2.52; O 1.59 1.36 -2.81; Si 1.22 -1.18 3.08; O 0.66 0.30 3.45"}}}, "+1": {"mean_from_its_crystal_eV": {"r²SCAN": 2.74, "r²SCAN+rVV10": 2.63, "PBEsol": 2.89}, "mean_from_the_free_atom_eV": {"r²SCAN": 1.26, "r²SCAN+rVV10": 0.95, "PBEsol": 1.31, "HSE06": 1.32, "DD-PBE0": 0.97}, "r²SCAN_lowest_sites": {"cell 1": {"from_its_crystal_eV": 2.76, "charge_correction_in_that_eV": 0.46, "film's_bonds_changed": "none", "neighbours_Å": "O 2.12, O 2.14", "guest's_Bader_charge_e": 0.79, "cell's_moment_μB": 1.0, "guest's_Hirshfeld_moment_μB": 0.73, "highest_filled_level": {"over_the_film's_valence_edge_eV": 0.25, "share_on_the_guest": 0.7}, "lowest_empty_level": {"over_the_film's_valence_edge_eV": 1.96, "share_on_the_guest": 0.67}, "atoms_within_3.6_Å_of_the_guest_xyz": "O 1.34 -1.56 0.55; O -0.56 0.98 1.82; O -1.16 2.72 -0.01; H -1.27 -2.72 0.29; Si -0.53 2.65 1.49; Si 0.70 -2.57 1.78; O 2.76 -0.75 -1.55; Si 2.81 -1.65 -0.21; Si -0.42 0.23 3.32; C 0.47 -1.37 3.18; O 1.04 3.01 1.52"}, "cell 2": {"from_its_crystal_eV": 2.77, "charge_correction_in_that_eV": 0.43, "film's_bonds_changed": "none", "neighbours_Å": "O 2.16, O 2.19, O 2.33", "guest's_Bader_charge_e": 0.79, "cell's_moment_μB": 1.0, "guest's_Hirshfeld_moment_μB": 0.71, "highest_filled_level": {"over_the_film's_valence_edge_eV": 0.3, "share_on_the_guest": 0.65}, "lowest_empty_level": {"over_the_film's_valence_edge_eV": 2.05, "share_on_the_guest": 0.64}, "atoms_within_3.6_Å_of_the_guest_xyz": "O -0.89 0.61 -1.87; O -0.83 2.03 0.09; O 1.82 0.18 -1.45; H 1.43 -2.36 0.57; Si -0.86 2.24 -1.57; Si 2.40 -1.39 -1.48; H 2.79 -1.29 0.90; C 2.43 -2.08 0.23; Si -1.74 -0.33 -2.90; Si 2.29 1.73 -1.92; Si -1.01 3.11 1.31; H -2.46 0.05 2.61"}, "cell 3": {"from_its_crystal_eV": 2.68, "charge_correction_in_that_eV": 0.45, "film's_bonds_changed": "none", "neighbours_Å": "O 2.05, O 2.26, O 2.38", "guest's_Bader_charge_e": 0.78, "cell's_moment_μB": 1.0, "guest's_Hirshfeld_moment_μB": 0.7, "highest_filled_level": {"over_the_film's_valence_edge_eV": 0.28, "share_on_the_guest": 0.65}, "lowest_empty_level": {"over_the_film's_valence_edge_eV": 2.07, "share_on_the_guest": 0.62}, "atoms_within_3.6_Å_of_the_guest_xyz": "O 1.29 -0.74 1.42; O -0.26 2.19 0.48; O 1.88 1.35 -0.57; H 1.49 -1.00 -2.23; Si 0.90 2.66 -0.59; O 1.02 -2.91 -0.14; Si 1.93 -2.25 1.03; H -2.16 -1.94 -1.38; O 0.74 1.53 2.77; Si 1.70 0.22 2.80; Si -0.30 2.58 2.10; O 0.19 2.85 -2.01; C 2.56 -0.81 -2.32; Si 3.00 0.85 -1.69"}}}, "+2": {"mean_from_its_crystal_eV": {"r²SCAN": 4.13, "r²SCAN+rVV10": 3.9, "PBEsol": 4.06}, "mean_from_the_free_atom_eV": {"r²SCAN": 2.65, "r²SCAN+rVV10": 2.22, "PBEsol": 2.48, "HSE06": 2.51, "DD-PBE0": 1.89}, "r²SCAN_lowest_sites": {"cell 1": {"from_its_crystal_eV": 3.91, "charge_correction_in_that_eV": 1.75, "film's_bonds_changed": "none", "neighbours_Å": "O 1.92, O 1.98, O 2.03, O 2.09", "guest's_Bader_charge_e": 1.4, "cell's_moment_μB": 0, "lowest_empty_level": {"over_the_film's_valence_edge_eV": 2.66, "share_on_the_guest": 0.33}, "atoms_within_3.6_Å_of_the_guest_xyz": "O 0.54 1.25 -1.35; O -0.31 0.68 1.83; O 0.78 -1.88 -0.03; O -1.59 -1.28 -0.44; Si -0.63 -2.64 -0.54; H 2.80 0.00 0.72; O 0.37 2.87 0.65; Si -1.31 -0.40 2.67; Si -2.95 -0.54 0.22; O 0.45 -0.87 -2.88; O -2.90 0.91 -0.41; Si 0.98 0.64 -2.87; Si 1.14 2.78 -0.79; Si 0.16 2.30 2.16; O -2.66 -0.46 1.80; Si 2.44 -2.09 -0.44; O -0.52 -1.80 2.66; C 3.23 -0.44 -0.19"}, "cell 2": {"from_its_crystal_eV": 4.57, "charge_correction_in_that_eV": 1.73, "film's_bonds_changed": "none", "neighbours_Å": "O 1.99, O 1.99, O 2.06, O 2.13, O 2.43", "guest's_Bader_charge_e": 1.4, "cell's_moment_μB": 0, "lowest_empty_level": {"over_the_film's_valence_edge_eV": 2.33, "share_on_the_guest": 0.36}, "atoms_within_3.6_Å_of_the_guest_xyz": "O 0.67 1.86 0.14; O -1.81 -0.75 -0.33; O 0.86 -0.83 -1.67; O -0.70 -0.63 1.91; O 2.42 0.02 0.07; Si -2.26 -0.65 1.28; Si 2.26 -1.31 -0.89; Si 2.36 1.67 0.02; H -1.85 1.72 -1.52; H 2.07 0.40 2.20; O 1.84 -2.56 0.04; Si -0.40 3.20 -0.13; C -1.98 2.51 -0.77; Si 0.03 -1.07 -3.13; O -2.97 0.79 1.37; Si -2.56 -1.60 -1.61; Si 0.30 -0.89 3.31; O -1.39 -1.70 -2.72; O -0.63 -3.43 -0.20"}, "cell 3": {"from_its_crystal_eV": 3.89, "charge_correction_in_that_eV": 1.68, "film's_bonds_changed": "none", "neighbours_Å": "O 1.96, O 2.03, O 2.13, O 2.14", "guest's_Bader_charge_e": 1.4, "cell's_moment_μB": 0, "lowest_empty_level": {"over_the_film's_valence_edge_eV": 2.38, "share_on_the_guest": 0.38}, "atoms_within_3.6_Å_of_the_guest_xyz": "O -0.27 0.91 -1.72; O 1.02 -0.29 1.73; O -1.25 -1.71 -0.14; O 1.15 -1.61 -0.80; H -1.21 1.41 1.12; C -1.42 1.00 2.13; O 1.68 2.08 -0.69; Si 0.02 -2.74 -0.44; Si -0.21 -0.17 2.90; Si 1.25 1.56 -2.18; Si 2.71 -1.11 -1.20; Si -1.83 1.01 -2.39; O 3.18 -0.40 0.20; Si 2.71 -0.51 1.74; O -2.75 1.61 -1.21; H -1.80 -1.47 -2.50; C 2.39 0.14 -2.53; O -3.39 -0.58 0.74; Si -2.85 -2.06 0.35; O -0.89 -1.61 3.03"}}}}, "doubts": ["Some of these results are doubtful; see the notes after them."], "notes_on_the_results": {"doubts": ["No lower charge than the stablest was tried."]}, "run_times": ["the guest's starting places, by geometry alone, 3 runs: 20 to 21 s each on 4 vCPUs (Intel Xeon).", "relaxations with a learned potential, and not DFT, 18 runs (129 atoms): 5 to 30 s each on one shared H100.", "relaxations at each charge, in r²SCAN at the searches' cutoff, in our DFT code, 3 runs (129 atoms): 999 to 1,201 s each on 8 vCPUs (AMD EPYC, Intel Xeon).", "single points in r²SCAN, then r²SCAN+rVV10, then PBEsol, with the search for lower states, in our DFT code, 12 runs (128 to 129 atoms): 62 to 364 s each on 8 vCPUs (AMD EPYC, Intel Xeon).", "single points in HSE06, then DD-PBE0, with the search for lower states, in our DFT code, 3 runs (128 atoms): 14 to 16 s each on one H200.", "relaxations at each charge, in r²SCAN at the searches' cutoff, in our DFT code, 3 runs (129 atoms): 205 to 636 s each on 4 vCPUs (AMD EPYC, Intel Xeon).", "single points in HSE06, then DD-PBE0, with the search for lower states, in our DFT code, 6 runs (129 atoms): 16 to 27 s each on one H100.", "relaxations of the film with the guest taken out, in r²SCAN at the searches' cutoff, in our DFT code, 3 runs (128 atoms): 223 to 434 s each on 4 vCPUs (Intel Xeon).", "single points in HSE06, then DD-PBE0, with the search for lower states, in our DFT code, 3 runs (129 atoms): 164 to 440 s each on 16 vCPUs (Intel Xeon).", "the free atom in r²SCAN, in our DFT code (1 atoms): 19 s on 8 vCPUs (AMD EPYC).", "the free atom in r²SCAN+rVV10, in our DFT code (1 atoms): 18 s on 8 vCPUs (AMD EPYC).", "the free atom in PBEsol, in our DFT code (1 atoms): 8 s on 8 vCPUs (AMD EPYC).", "the free atom in HSE06, in our DFT code (1 atoms): 29 s on 8 vCPUs (AMD EPYC).", "the free atom in DD-PBE0, in our DFT code (1 atoms): 56 s on 8 vCPUs (Intel Xeon).", "the guest's own crystal, relaxed in r²SCAN, in our DFT code (2 atoms): 11 s on 8 vCPUs (AMD EPYC).", "the guest's own crystal, relaxed in r²SCAN+rVV10, in our DFT code (2 atoms): 12 s on 8 vCPUs (AMD EPYC).", "the guest's own crystal, relaxed in PBEsol, in our DFT code (2 atoms): 8 s on 8 vCPUs (AMD EPYC)."]}